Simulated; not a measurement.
{"material": "amorphous Si₉₅H₅ at 2.243 g/cm³", "family": "covalent amorphous films", "design": {"base": "Si", "second": "H", "second_percent": 5, "third": null, "third_percent": 0, "fourth": null, "fourth_percent": 0, "packing": 97}, "nominal_atomic_percent": {"H": 5.0, "Si": 95.0}, "method": "One cell of this glass, which learned potentials quenched from the melt and DFT then relaxed. One cell's values scatter about the glass's. Springs hindered gas molecules from forming while it was hot, and where there is Si they also hinder any O from bonding to C or H. The density is an input. So fast a quench leaves far more dangling bonds than a real film has, and the composition may really crystallise or unmix. VASP then calculated the cells in r²SCAN+rVV10 at one k-point, without spin. A cell counts as relaxed if no force is over 0.15 eV/Å. A learned potential proposes how the ions follow a strain or a field, and directions in which it slides are pinned. That can leave one cell's modulus a fifth too high. The moduli are Voigt's averages, an upper bound. Neighbours are counted within 0.4 Å of the sum of their covalent radii but not across four-membered rings, and their means are over the atoms other than hydrogen. The mean bond length averages each kind of bond's median, and leaves out bonds to hydrogen. The formation energy is from the elements' crystals and molecules, whose runs had their own cutoff and k-meshes, with no correction. The electrons' responses are plain r²SCAN's. The spectrum is of independent electrons on a finer mesh, with the empty bands raised by HSE06's shift. The index is at 633 nm, from ε∞ in a finite field, with that spectrum's dispersion. A defect's absorption can pull a cell's index below √ε∞.", "check_against_measurements": {"summary": "Against measurements on deposited films, at their measured densities, this method's mean error, and its root-mean-square error in a change, were: Young's modulus 15% high and 31% (9 cases, and 4 with no value); index 31% high and 76% (10 cases, and 7 with no value); dielectric constant κ 4% low and 23% (13 cases, and 1 with no value). Over amorphous materials of all sorts, they were 1% high and 2% for 50 bond lengths, and 1% high and 13% for 53 coordination numbers. The index did no better than predicting no change. No formation energy or thermal conductivity was compared.", "properties": {"Young's modulus": {"bar": "missed, with an error in a change of 31%, against a bar of 22% and 143% for predicting no change", "least_change_taken_as_resolved": "37%"}, "dielectric constant κ": {"bar": "missed, with an error in a change of 23%, against a bar of 15% and 40% for predicting no change", "least_change_taken_as_resolved": "27%"}, "mean bond length": {"bar": "missed, with an error in a change of 2.7% among films, against a bar of 2% and 22% for predicting no change", "least_change_taken_as_resolved": "4%"}, "mean coordination number": {"bar": "missed, with an error in a change of 13% (15% among films), against a bar of 10% and 69% for predicting no change", "least_change_taken_as_resolved": "17%"}}, "failed": {"refractive index": "an error in a change of 76%, against a bar of 3.5% and 18% for predicting no change"}}, "atoms_in_the_cell": {"H": 4, "Si": 97}, "density_g_per_cm3": 2.243, "youngs_modulus_gpa": 110.262, "mean_coordination": 4.0, "mean_bond_length_angstrom": 2.372, "formation_energy_ev_per_atom": 0.259, "pressure_gpa": -1.164, "bulk_modulus_gpa": 71.461, "shear_modulus_gpa": 44.359, "hse06_gap_between_levels_at_gamma_ev": 0.427, "failures": ["It gave no response to a field. Its gap in r²SCAN is under 0.25 eV, which is too narrow for a finite field."], "structure_from_the_learned_potential": {"cubic_cell_side_angstrom": 12.641, "positions_angstrom": {"H": [[0.639, 8.832, 9.706], [5.113, 0.847, 0.288], [9.266, 12.484, 7.233], [4.319, 0.636, 9.362]], "Si": [[11.359, 0.509, 3.224], [5.157, 11.274, 4.913], [1.218, 0.284, 11.738], [1.486, 1.639, 1.052], [4.193, 8.727, 8.279], [9.263, 2.739, 6.173], [10.32, 8.602, 0.378], [11.764, 11.853, 11.963], [4.22, 5.874, 0.646], [8.438, 9.938, 0.938], [2.306, 9.404, 7.201], [8.863, 1.766, 9.7], [7.313, 3.71, 9.501], [4.93, 2.014, 6.877], [4.384, 12.019, 10.167], [7.702, 6.398, 2.142], [10.84, 4.579, 8.998], [2.292, 8.229, 3.036], [10.572, 10.891, 10.109], [7.337, 3.056, 0.452], [1.78, 2.061, 4.63], [11.799, 2.289, 1.686], [4.523, 2.827, 2.445], [2.924, 11.256, 5.872], [9.023, 0.184, 3.115], [0.176, 3.681, 11.189], [0.802, 6.805, 4.125], [10.575, 9.539, 6.602], [11.752, 10.987, 8.085], [2.957, 1.144, 2.774], [4.228, 6.82, 2.863], [7.685, 7.652, 7.866], [11.588, 6.809, 9.527], [1.053, 10.094, 9.009], [5.441, 6.971, 7.456], [5.084, 3.259, 8.87], [8.761, 4.321, 7.794], [4.004, 5.215, 8.096], [3.014, 9.361, 12.077], [1.922, 5.288, 6.893], [5.333, 3.891, 5.374], [7.69, 5.583, 11.083], [10.64, 6.011, 5.562], [5.439, 12.2, 12.237], [8.168, 9.652, 6.776], [0.882, 3.882, 0.767], [8.186, 7.655, 10.097], [2.326, 11.142, 10.731], [8.525, 12.095, 10.062], [10.782, 9.68, 4.233], [7.307, 11.467, 8.017], [6.953, 9.654, 4.648], [11.356, 3.657, 5.628], [10.289, 8.508, 10.662], [4.586, 10.438, 0.843], [4.104, 7.871, 10.511], [1.42, 8.429, 0.865], [1.739, 6.144, 0.213], [10.542, 2.955, 10.886], [7.744, 11.84, 12.274], [3.73, 3.354, 10.833], [10.633, 1.209, 12.616], [11.606, 7.442, 7.206], [10.224, 4.296, 1.751], [6.405, 8.977, 0.423], [6.335, 7.463, 3.746], [8.71, 10.481, 3.245], [6.353, 5.989, 5.546], [0.886, 5.859, 10.631], [3.199, 5.674, 10.228], [12.171, 9.985, 0.874], [0.061, 3.926, 7.59], [2.0, 10.503, 3.789], [1.686, 2.126, 10.379], [3.863, 11.559, 2.851], [8.471, 0.998, 0.9], [12.23, 1.475, 5.119], [7.943, 4.102, 2.459], [12.07, 0.551, 7.35], [1.173, 1.87, 8.116], [5.573, 10.39, 9.08], [8.491, 6.088, 6.399], [2.767, 1.087, 6.523], [6.381, 6.631, 0.2], [7.904, 1.342, 4.825], [1.152, 7.483, 6.378], [1.693, 4.527, 4.655], [9.865, 1.149, 7.68], [3.799, 4.666, 3.764], [4.927, 3.561, 0.267], [6.4, 0.232, 6.257], [12.389, 10.968, 3.046], [10.072, 6.714, 1.85], [9.183, 4.233, 12.257], [6.519, 2.809, 3.728], [6.277, 8.855, 10.745], [11.181, 7.387, 3.768]]}}, "structure_relaxed_by_dft": {"cubic_cell_side_angstrom": 12.641, "positions_angstrom": {"H": [[0.639, 8.857, 9.74], [5.136, 0.856, 0.297], [9.267, 12.47, 7.263], [4.349, 0.661, 9.333]], "Si": [[11.341, 0.48, 3.179], [5.149, 11.284, 4.92], [1.22, 0.295, 11.773], [1.47, 1.699, 1.092], [4.196, 8.744, 8.257], [9.226, 2.728, 6.19], [10.338, 8.567, 0.365], [11.764, 11.851, 11.954], [4.207, 5.841, 0.667], [8.449, 9.902, 0.944], [2.305, 9.413, 7.19], [8.857, 1.772, 9.739], [7.3, 3.725, 9.542], [4.944, 2.027, 6.896], [4.407, 12.047, 10.148], [7.725, 6.369, 2.156], [10.838, 4.588, 9.006], [2.295, 8.238, 3.034], [10.574, 10.915, 10.081], [7.309, 3.051, 0.454], [1.777, 2.066, 4.624], [11.82, 2.253, 1.653], [4.527, 2.82, 2.45], [2.911, 11.277, 5.877], [8.998, 0.156, 3.111], [0.228, 3.744, 11.273], [0.812, 6.794, 4.12], [10.568, 9.531, 6.595], [11.759, 10.992, 8.061], [2.96, 1.142, 2.781], [4.23, 6.822, 2.867], [7.677, 7.634, 7.889], [11.568, 6.832, 9.489], [1.059, 10.102, 9.007], [5.434, 6.986, 7.443], [5.072, 3.265, 8.894], [8.726, 4.316, 7.815], [4.019, 5.219, 8.102], [3.033, 9.381, 12.031], [1.935, 5.281, 6.9], [5.349, 3.887, 5.413], [7.725, 5.595, 11.121], [10.623, 5.998, 5.53], [5.45, 12.209, 12.232], [8.156, 9.634, 6.786], [0.965, 3.992, 0.841], [8.203, 7.665, 10.112], [2.34, 11.186, 10.709], [8.507, 12.091, 10.064], [10.772, 9.65, 4.217], [7.327, 11.483, 7.996], [6.927, 9.632, 4.674], [11.317, 3.653, 5.649], [10.298, 8.534, 10.643], [4.596, 10.433, 0.822], [4.108, 7.877, 10.48], [1.441, 8.451, 0.848], [1.755, 6.197, 0.14], [10.575, 2.949, 10.866], [7.758, 11.803, 12.278], [3.691, 3.338, 10.833], [10.624, 1.193, 12.631], [11.596, 7.437, 7.176], [10.224, 4.211, 1.774], [6.405, 8.962, 0.398], [6.354, 7.456, 3.741], [8.685, 10.443, 3.248], [6.349, 5.994, 5.543], [0.861, 5.914, 10.601], [3.174, 5.691, 10.206], [12.174, 9.968, 0.858], [0.058, 3.926, 7.593], [1.991, 10.51, 3.796], [1.642, 2.139, 10.393], [3.867, 11.551, 2.846], [8.447, 0.996, 0.897], [12.195, 1.484, 5.084], [7.941, 4.083, 2.475], [12.05, 0.563, 7.34], [1.152, 1.864, 8.131], [5.596, 10.403, 9.065], [8.496, 6.087, 6.403], [2.766, 1.12, 6.539], [6.382, 6.6, 0.227], [7.9, 1.337, 4.82], [1.155, 7.479, 6.379], [1.742, 4.532, 4.663], [9.849, 1.151, 7.71], [3.844, 4.668, 3.784], [4.886, 3.527, 0.258], [6.395, 0.24, 6.253], [12.378, 10.946, 3.028], [10.098, 6.645, 1.823], [9.194, 4.178, 12.256], [6.503, 2.82, 3.741], [6.283, 8.87, 10.72], [11.188, 7.359, 3.738]]}}, "run_times": ["melt and quenches on learned NEPs in LAMMPS, and an anneal on PET-MAD-S 1.6, 6 runs (101 to 106 atoms): 3,611 to 3,766 s each on 4 vCPUs (AMD EPYC).", "r²SCAN+rVV10 relaxation in VASP, 6 runs (101 to 106 atoms): 217 to 661 s each on 16 vCPUs (AMD EPYC, Intel Xeon).", "r²SCAN response to a field in VASP, 3 runs (102 to 106 atoms): 1,251 to 1,571 s each on 16 vCPUs (AMD EPYC).", "r²SCAN+rVV10 force constants in VASP, 3 runs (102 to 106 atoms): 443 to 497 s each on 16 vCPUs (AMD EPYC).", "r²SCAN+rVV10 elastic constants in VASP, 6 runs (101 to 106 atoms): 326 to 1,374 s each on 16 vCPUs (AMD EPYC, Intel Xeon).", "HSE06 levels in VASP, 4 runs (101 to 106 atoms): 70 to 93 s each on 16 vCPUs (AMD EPYC).", "r²SCAN optical spectrum in VASP, 4 runs (101 to 106 atoms): 252 to 447 s each on 16 vCPUs (AMD EPYC, Intel Xeon).", "r²SCAN response to a field in VASP, with no result: 52 s on 16 vCPUs (Intel Xeon)."]}